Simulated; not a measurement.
{"formula": "Y3RhIr2In3", "space_group": "P-62m", "property": "optical response and colour of a metal", "method": {"name": "r²SCAN", "program": "dft", "known_error": "In our tests on 21 metals, its reflectance near 633 nm missed the measured one by 4 percentage points in the median, but by 19 to 28 in copper, TiN and AuAl₂, and in an earlier test by 38 in VN."}, "notes": ["The spectrum is that of independent particles, without local fields or spin–orbit coupling. The free electrons' damping isn't calculated, but taken as 0.1 eV. The transitions between bands are smeared by 0.1 eV, and their lifetimes, which would smooth peaks and dips, are left out.", "A reflectance is a flat surface's at normal incidence, and the colour is that of its mirror reflection in daylight. They and ε are means over polarisations. The film is free-standing and has that mean ε, and the sunlight is AM1.5G. The sphere is far smaller than the wavelength, and a value for a range is a mean over photon energy. The dip is the lowest clear local minimum from 390 to 750 nm, and its place is only rough.", "The lowest plasmon is taken as the first energy at which ε₁ rises through zero with an ε₂ under 2, or under 5 if that zero is sharp. The strongest peak of energy loss can lie far higher. Over 8 eV ε₁ often grazes zero, so the plasmon can be many eV wide, and another zero could have counted. Its energy hasn't been tested against measurement."], "structure": {"cell": {"a": 7.492, "c": 3.913}, "sites": [["Y", "3f", 0.4094, 0, 0], ["Rh", "1a", 0, 0, 0], ["Ir", "2d", "1/3", "2/3", 0.5], ["In", "3g", 0.7457, 0, 0.5]], "relaxed_in": "r²SCAN", "starting_structure": "a calculated one from the Open Quantum Materials Database"}, "values": {"unscreened_plasma_energy_of_free_electrons_eV": 3.32, "least_unscreened_plasma_energy_over_polarisations_eV": 2.76, "polarisation_of_plasmon_and_onset": "along c", "lowest_plasmon_eV": 13.56, "interband_onset_eV": null, "reflectance_percent": {"450 nm": 51, "550 nm": 45, "633 nm": 47, "650 nm": 49}, "permittivity_at_633_nm": {"ε1": 0.04, "ε2": 13}, "dip_in_reflectance": {"wavelength_nm": 570, "reflectance_percent": 45}, "interband_ε2": {"0.5 eV": 92, "0.75 eV": 65, "1 eV": 30, "1.25 eV": 28, "1.5 eV": 22, "2 eV": 13, "3 eV": 15, "5 eV": 8.0}, "colour_CIELAB": {"L*": 74, "a*": 0, "b*": -6, "C*": 6}, "sunlight_absorbed_by_an_opaque_piece_percent": 41, "daylight_through_a_10_nm_film_percent": 28, "width_of_hyperbolic_range_eV": 0.0, "absorption_of_a_small_sphere_in_water_um2_per_um3": {"400 to 700 nm": 16, "700 to 1350 nm": 6.0}, "mean_interband_ε2_from_800_to_2500_nm": 44}, "ground_state": {"method": "r²SCAN", "program": "dft", "energy_above_hull_meV_per_atom": 0, "magnetic_order": "none"}, "notes_on_the_results": {"notes": ["The free electrons' plasma energy is 3.32 eV (2.8 across c and 4.2 along c). The plasmon is given for light polarised along c, where the crystal conducts best. That polarisation's ε₁ first rises through zero at 1.21 eV, but with an ε₂ of 24 that is too damped to count as a plasmon. The lowest zero that is sharp, or has little loss, is the plasmon at 13.56 eV.", "Up to 8 eV, the mean ε₂ of the transitions between bands has local peaks of 20 at 2.5 eV and 11 at 4.4 eV. For light polarised along c, the ε₂ of the transitions between bands is already over 1 at 0.3 eV, the lowest energy that is looked at, so no onset is given. A clear window, in which it stays under 1 just above the plasmon, is looked for only where the plasmon lies under 5 eV.", "At 633 nm, depending on the polarisation, it reflects 46% across c and 48% along c, a contrast of 3 points by the unrounded values.", "Between 0.5 and 5 eV, a small sphere of it in water absorbs with its most prominent peak at 4.04 eV, where its cross-section for each volume is 49 μm² per μm³ and ε is −1.2 + 7.9i for the polarisation that absorbs most. By 5 eV that cross-section has risen further, to 65. The sphere's plasmon needs ε₁ near −3.5 and a small ε₂.", "From 0.31 eV to 0.48 eV, ε₁ is negative for one polarisation and positive for another, and that is the widest of several such stretches. But to count as hyperbolic it has to be larger in size than ε₂ in both, and no such range is 0.05 eV wide. Within that stretch it comes nearest at 0.36 eV, where ε is 10 + 132i across c and −100 + 100i along c."]}, "run_times": {"this_property": ["r²SCAN single point with independent-particle optics (9 atoms, 396 k-points, 148 bands, k·p interpolation between the k-points): 1.7 min on 4 vCPUs (AMD EPYC)."]}}